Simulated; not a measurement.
{"formula": "La2Pt3AuSi4", "space_group": "P-4m2", "property": "relaxed structure and formation energy", "method": {"name": "r²SCAN", "program": "dft", "known_error": "On alloys and other crystals with few anions or none in our tests, it missed measured formation enthalpies by 0.05 eV per atom and volumes by 1.5% on average. Its competing phases and elements may have used any of our builds. Put on one zero, their energies agreed within 0.13 meV per atom in nine of ten, but about one magnetic run in fifty ended in another state."}, "notes": ["A learned potential took the relaxation's first steps, and DFT finished it. No distortion of lower symmetry was looked for, except any that an order of spins or orbitals brings, so the crystal may be unstable against one.", "The values with spin–orbit coupling rest on a further run, with no atom moved. All the others leave it out.", "The hull is built from a list of measured and predicted phases of these elements, in the same method. Most of those were relaxed by a learned potential and then loosely by DFT, which in a few left the potential's cell as it was.", "In our tests the cohesive energies of 22 transition metals missed by 0.4 eV per atom on average, and a compound carries its elements' errors in proportion.", "The states at the Fermi level are averaged over about 0.1 eV.", "A label such as Pt1 counts that element's sites, in the structure's order.", "The formation energy is relative to double hcp La, fcc Pt, fcc Au and diamond Si.", "Our list of phases has no other structure of this formula, so none was compared."], "values": {"formation_energy_eV_per_atom": -1.082, "energy_above_hull_meV_per_atom": 12, "cohesive_energy_eV_per_atom": 5.78, "band_gap_eV": 0.0, "states_at_fermi_level_per_eV_per_atom": 0.42, "unenhanced_sommerfeld_coefficient_mJ_per_K2_per_mol_of_atoms": 0.98, "density_g_per_cm3": 10.47, "volume_Å3_per_atom": 18.59, "magnetic_order": "none", "formation_energy_with_spin_orbit_eV_per_atom": -1.081, "band_gap_with_spin_orbit_eV": 0.0, "states_at_fermi_level_with_spin_orbit_per_eV_per_atom": 0.42, "dimensions_of_bonding": 3, "is_polar": false, "nearest_neighbours_Å": {"Pt–Si": 2.45, "Au–Si": 2.55, "La–Si": 3.25}, "neighbours": {"La": "8 Si (4 at 3.25 and 4 at 3.28 Å), 6 Pt (4 at 3.31 and 2 at 3.33 Å) and 2 Au at 3.33 Å [1 more Si at 3.88 Å]", "Pt1": "4 Si at 2.55 Å, 4 Au at 3.06 Å and 4 La at 3.33 Å", "Pt2": "5 Si (4 at 2.45 and 1 at 2.46 Å) and 4 La at 3.31 Å", "Au": "4 Si at 2.55 Å, 4 Pt at 3.06 Å and 4 La at 3.33 Å", "Si1 and Si2": "4 Pt at 2.45 Å, 4 Si at 3.06 Å and 4 La at 3.25 Å", "Si3": "3 Pt (1 at 2.46 and 2 at 2.55 Å), 2 Au at 2.55 Å and 4 La at 3.28 Å [1 more La at 3.88 Å]"}, "shortest_distances_of_other_pairs_Å": {"Pt–Pt": 3.84}, "lowest_mixture_of_other_formulas": [{"formula": "LaPt2Si2", "space_group": "P4/nmm", "share_of_atoms": 0.5, "formation_energy_eV_per_atom": -1.189, "structure_is_from": "the Materials Project"}, {"formula": "LaPtAuSi2", "space_group": "P4/nmm", "share_of_atoms": 0.5, "formation_energy_eV_per_atom": -1.0, "structure_is_by_analogy": true}], "energy_above_that_mixture_meV_per_atom": 12}, "structure": {"cell": {"a": 4.329, "c": 9.92}, "sites": [["La", "2g", 0, 0.5, 0.2557], ["Pt", "1a", 0, 0, 0], ["Pt", "2g", 0, 0.5, 0.6168], ["Au", "1b", 0.5, 0.5, 0], ["Si", "1c", 0.5, 0.5, 0.5], ["Si", "1d", 0, 0, 0.5], ["Si", "2g", 0, 0.5, 0.8643]], "relaxed_in": "r²SCAN", "before_relaxation": {"source": "a calculated one from the Alexandria database", "space_group": "P-4m2", "cell": {"a": 4.344, "c": 9.947}, "sites": [["La", "2g", 0, 0.5, 0.2553], ["Pt", "1a", 0, 0, 0], ["Pt", "2g", 0, 0.5, 0.6165], ["Au", "1b", 0.5, 0.5, 0], ["Si", "1c", 0.5, 0.5, 0.5], ["Si", "1d", 0, 0, 0.5], ["Si", "2g", 0, 0.5, 0.863]]}}, "notes_on_the_results": {"notes": ["The relaxed crystal is itself among the listed phases, one from Alexandria.", "No lower state came from starting with parallel spins."]}, "run_times": {"relaxation_and_ground_state": ["The learned potential PET-MAD, first guess at the structure, which DFT may not use (10 atoms): 11 s on 4 vCPUs (Intel Xeon).", "r²SCAN single point, 5 runs (10 atoms): from 9 s (192 k-points, light settings) to 21 s (486 k-points) on 4 vCPUs (AMD EPYC), summing to 71 s.", "r²SCAN relaxation (10 atoms, 196 k-points, 5 steps): 22 s on 4 vCPUs (AMD EPYC).", "r²SCAN relaxation (10 atoms, 486 k-points, 4 steps): 14 s on 16 vCPUs (AMD EPYC).", "r²SCAN single point with band energies (10 atoms, 256 k-points, bands at 126 k-points): 13 s on 16 vCPUs (AMD EPYC).", "r²SCAN single point with density of states (10 atoms, 147 k-points, 1,176-point k-mesh for the density of states): 20 s on 4 vCPUs (AMD EPYC).", "r²SCAN+SOC single point with density of states (10 atoms, 147 k-points, 1,176-point k-mesh for the density of states): 30 s on 16 vCPUs (AMD EPYC).", "Together these used 23 vCPU-minutes."]}}